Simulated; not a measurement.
{"formula": "Ba2Ca2Bi2Se", "space_group": "I4/mmm", "property": "effective masses", "method": {"name": "r²SCAN+rVV10 without spin–orbit coupling or phonons, as the bare bands' conductivity masses, averaged over each edge's carriers at 300 K", "program": "The DFT code and BoltzTraP2 26.3.1", "known_error": "In our tests on two lead chalcogenides, of whose gaps spin–orbit coupling takes much, masses without it were about four times the measured ones or more."}, "notes": ["A carrier's mass is the harmonic mean over directions.", "The distance to the next band is the least at one k-point, among the states within 0.1 eV of the edge.", "Coordinates of k are in the reciprocal axes of the conventional cell.", "The remaining notes are on the crystal's structure and ground state.", "The ground state's two gaps alone don't show whether spin–orbit coupling has inverted the bands.", "Without spin–orbit coupling, the gap in r²SCAN+rVV10 of a compound of Pb, Bi or Po can be far wider than the real one, as it is in PbTe and Bi₂Te₃.", "With spin–orbit coupling a gap in r²SCAN+rVV10 is usually too narrow, unless the bands are inverted, so it needn't be nearer the real one than the gap without."], "caution": "Some of these results are doubtful; see the notes after them.", "structure": {"cell": {"a": 5.377, "c": 18.264}, "sites": [["Ba", "4e", 0, 0, 0.1759], ["Ca", "4c", 0, 0.5, 0], ["Bi", "4e", 0, 0, 0.3734], ["Se", "2a", 0, 0, 0]], "relaxed_in": "r²SCAN+rVV10", "starting_structure": "a calculated one from the Alexandria database"}, "values": {"electron_mass_mₑ": 0.27, "electron_masses_by_direction_mₑ": {"in the ab plane": 0.2, "along c": 1.3}, "electron_density_of_states_mass_mₑ": 0.34, "effective_density_of_conduction_states_at_300_K_per_cm3": 5e+18, "conduction_bottom_at": "zone-boundary point k = (0, 0, 1)", "distance_to_the_next_conduction_band_eV": 0.58, "hole_mass_mₑ": 0.5, "hole_masses_by_direction_mₑ": {"in the ab plane": 0.94, "along c": 0.26}, "hole_density_of_states_mass_mₑ": 1.4, "effective_density_of_valence_states_at_300_K_per_cm3": 4.2e+19, "valence_top_at": "near k = (0.07, 0.07, 0)", "distance_to_the_next_valence_band_eV": 0.0}, "ground_state": {"method": "r²SCAN+rVV10", "program": "dft", "energy_above_hull_meV_per_atom": 34, "magnetic_order": "none"}, "notes_on_the_results": {"notes": ["Spin–orbit coupling, which is left out, takes much of HSE06's gap, so the real masses may be far from these, and even several times lighter.", "The valence band comes within 0.02 eV of its top at a point near k = (0.1, 0, 0) too.", "Spin–orbit coupling may invert these bands, which would make these masses false."]}, "run_times": {"this_property": ["r²SCAN+rVV10 single point with band energies, 2 runs (7 atoms, 100 k-points): 10 s (bands at 1 k-point) and 13 s (bands at 30 k-points) on 4 vCPUs (AMD EPYC).", "r²SCAN+rVV10 single point with band energies, 5 runs (7 atoms, 100 k-points): from 7 s (bands at 163 k-points) to 13 s (bands at 320 k-points) on 16 vCPUs (AMD EPYC), summing to 51 s.", "BoltzTraP2, band interpolation and Boltzmann transport (7 atoms, 4 bands, 497 irreducible k-points): 11 s on 4 vCPUs (AMD EPYC).", "Together these used 16 vCPU-minutes."]}}